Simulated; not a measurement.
{"formula": "GdOBr", "space_group": "P4/nmm", "property": "orbital make-up of the electronic states", "method": {"name": "r²SCAN+rVV10, with Löwdin's projections of the states", "program": "our DFT code", "known_error": "In our tests on 61 crystals, our DFT code and VASP agreed within 0.05 eV on a centre and 1 point on a share nine times in ten, but another choice of orbitals often changes a share by 10 to 60% of itself, and typically moves a centre by 0.1 eV, or by 0.3 for an early metal's d and 0.7 for a metal's p."}, "notes": ["Our DFT code projects the states on free atoms' orbitals, made orthogonal by Löwdin's method, and our own script averages over energy, so counts and shares are approximate.", "A shell's centre is the mean energy of the middle 80% of its filled states, over all its element's atoms, and its marks are the means around their 10% and 90% points. Its count includes its share of the bonds, so a formally empty shell has one too.", "What a shell has below the lowest energy that is counted, as in the 2s bands of N, O and F, is left out, so its count can be short.", "r²SCAN puts Gd's filled 4f states about 3 eV too high, and its empty ones too low.", "Energies are from the valence-band top, and states are counted down to −12 eV. A shell may have gaps between its marks, so its centre is a mean and needn't be a level. Weight in a distant band can pull a mark far out, and the centre too.", "The shares of the highest filled and the lowest empty state are means over any states that are degenerate with them. Those within 0.3 eV can differ, since a flatter band nearby can outweigh that state.", "The rest of the states lies in shells that aren't named, such as most elements' outer s, or in no orbital, as between the atoms. Most metals' empty p shells aren't projected on, so their neighbours' counts and shares take in part of that weight.", "The d shell of Gd is wide enough to take in part of the neighbours' states, so its weight in the filled states can be too high.", "These states are calculated without spin–orbit coupling, which would split Br 4p and Gd 4f.", "The remaining notes are on the crystal's structure and ground state.", "The gap in r²SCAN+rVV10 is typically 20 to 30% too narrow, by our tests.", "r²SCAN+rVV10 can choose the wrong magnetic order, or give one to a crystal that really has none."], "structure": {"origin_choice": 2, "cell": {"a": 3.883, "c": 8.094}, "sites": [["Gd", "2c", 0.25, 0.25, 0.1434], ["O", "2a", 0.75, 0.25, 0], ["Br", "2c", 0.25, 0.25, 0.6596]], "relaxed_in": "r²SCAN+rVV10", "starting_structure": "a calculated one from the Materials Project"}, "values": {"filled_shells": {"Gd 5d": {"electrons_per_atom": 1.2, "centre_eV": -2.42, "lower_mark_eV": -3.5, "upper_mark_eV": -1.0}, "Gd 4f": {"electrons_per_atom": 7.1, "centre_eV": -2.64, "lower_mark_eV": -3.0, "upper_mark_eV": -2.0}, "O 2p": {"electrons_per_atom": 4.8, "centre_eV": -1.97, "lower_mark_eV": -3.3, "upper_mark_eV": -0.5}, "Br 4p": {"electrons_per_atom": 5.4, "centre_eV": -1.48, "lower_mark_eV": -2.9, "upper_mark_eV": -0.5}}, "shares_within_0.3_eV_of_the_valence_band_top_percent": {"Br 4p": 62, "O 2p": 33, "Gd 4f": 3, "Gd 5d": 1, "the rest": 2}, "shares_within_0.3_eV_of_the_conduction_band_bottom_percent": {"Gd 4f": 95, "Gd 5d": 3, "the rest": 1}, "shares_of_the_highest_filled_state_percent": {"Br 4p": 75, "O 2p": 20, "Gd 4f": 2, "the rest": 2}, "shares_of_the_lowest_empty_state_percent": {"Gd 4f": 80, "Gd 5d": 15, "the rest": 5}}, "ground_state": {"method": "r²SCAN+rVV10", "program": "our DFT code", "energy_above_hull_meV_per_atom": 0, "magnetic_order": "antiferromagnetic"}, "run_times": {"this_property": ["Our DFT code, r²SCAN+rVV10 single point with density of states (6 atoms, 147 k-points, 1,372-point k-mesh for the density of states, spin-polarised): 22 s on 16 vCPUs (AMD EPYC)."]}}